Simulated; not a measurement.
{"formula": "Sc2WAl3", "space_group": "P6_3/mmc", "property": "plasma frequency and Fermi velocity", "method": {"name": "r²SCAN", "program": "The DFT code and BoltzTraP2 26.3.1", "known_error": "In our tests on 28 metals, its plasma frequencies missed the measured ones by 13% in the median and were mostly too high, most of all in the magnets Fe and FeSn, at 1.7 and 2.6 times the measured."}, "notes": ["BoltzTraP2 interpolated the bands from 198 irreducible k-points. The sums over the Fermi surface are at 300 K, without spin–orbit coupling. The plasma frequency is Drude's, unscreened. All electrons are taken to have one mean free path λ, which isn't calculated. Correlations that make electrons heavier are left out."], "values": {"plasma_frequency_eV": 2.95, "rms_fermi_velocity_1e5_m_per_s": 3.64, "resistivity_times_mean_free_path_1e-16_ohm_m2": 21.6, "lowest_plasma_frequency_eV": 2.53, "highest_plasma_frequency_eV": 3.64, "resistivity_times_mean_free_path_along_best_axis_1e-16_ohm_m2": 13.1, "resistivity_times_mean_free_path_along_worst_axis_1e-16_ohm_m2": 31.8}, "structure": {"cell": {"a": 5.337, "c": 8.841}, "sites": [["Sc", "4f", "1/3", "2/3", 0.0424], ["W", "2a", 0, 0, 0], ["Al", "6h", 0.8352, 0.6704, 0.25]], "relaxed_in": "r²SCAN", "starting_structure": "a calculated one from the Alexandria database"}, "ground_state": {"method": "r²SCAN", "program": "dft", "energy_above_hull_meV_per_atom": 79, "magnetic_order": "none"}, "notes_on_the_results": {"notes": ["The plasma frequency is 2.53 eV in the ab plane and 3.64 along c, with a root mean square of 2.95. On their own k-mesh, these sums have 0.46 states per eV and atom at the Fermi level.", "The resistivity times λ is 31.8 × 10⁻¹⁶ Ω m² in the ab plane and 13.1 along c, with a harmonic mean of 21.6."]}, "run_times": {"this_property": ["r²SCAN single point with band energies (12 atoms, 320 k-points, bands at 48 k-points): 9 s on 4 vCPUs (AMD EPYC).", "r²SCAN single point with band energies, 4 runs (12 atoms, 320 k-points): from 7 s (bands at 95 k-points) to 12 s (bands at 320 k-points) on 16 vCPUs, summing to 38 s.", "BoltzTraP2, band interpolation and Boltzmann transport, 3 runs (12 atoms, 9 bands): from 4 s (48 irreducible k-points) to 5 s (95 irreducible k-points) on 4 vCPUs (AMD EPYC), summing to 13 s.", "Together these used 12 vCPU-minutes."]}}